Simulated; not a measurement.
{"formula": "AgZnIn2", "space_group": "Amm2", "property": "Bader charges", "method": {"name": "r²SCAN, with Bader's analysis of the density", "program": "our DFT code", "known_error": "In our tests on over 100 crystals, our DFT code's and VASP's mean charges of an element differed by 0.01 e in the median, and by about 0.3 e at most, in perchlorates, where our DFT code's match a calculation with all the electrons."}, "notes": ["A Bader charge is not an oxidation state: in a salt it's usually smaller, and in an alloy it also counts how the atoms share the space.", "Our own script averages the atoms' charges, and gives any maximum of the density on a bond between two like atoms of a non-metal or metalloid to those atoms.", "Electrons between the atoms, as in an electride, count as an atom's unless the density has a maximum there."], "values": {"mean_charges_e": {"Ag": -0.48, "Zn": -0.08, "In": 0.28}, "mean_basin_volumes_Å3": {"Ag": 20.9, "Zn": 17.2, "In": 22.6}}, "structure": {"cell": {"a": 4.367, "b": 3.758, "c": 10.162}, "sites": [["Ag", "2a", 0, 0, 0], ["Zn", "2b", 0.5, 0, 0.153], ["In", "2a", 0, 0, 0.7233], ["In", "2b", 0.5, 0, 0.4244]], "relaxed_in": "r²SCAN", "starting_structure": "a calculated one from the Alexandria database"}, "ground_state": {"method": "r²SCAN", "program": "our DFT code", "energy_above_hull_meV_per_atom": 65, "magnetic_order": "none"}, "run_times": {"this_property": ["Our DFT code, r²SCAN single point with Bader charges (4 atoms, 2,808 k-points): 52 s on 4 vCPUs (AMD EPYC)."]}}